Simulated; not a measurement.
{"formula": "MoZn3", "space_group": "P6_3/mmc", "property": "Bader charges", "method": {"name": "r²SCAN, with Bader's analysis of the density", "program": "our DFT code", "known_error": "In our tests on over 100 crystals, our DFT code's and VASP's mean charges of an element differed by 0.01 e in the median, and by about 0.3 e at most, in perchlorates, where our DFT code's match a calculation with all the electrons."}, "notes": ["A Bader charge is not an oxidation state: in a salt it's usually smaller, and in an alloy it also counts how the atoms share the space.", "Our own script averages the atoms' charges, and gives any maximum of the density on a bond between two like atoms of a non-metal or metalloid to those atoms.", "Electrons between the atoms, as in an electride, count as an atom's unless the density has a maximum there."], "structure": {"cell": {"a": 5.393, "c": 8.918}, "sites": [["Mo", "2a", 0, 0, 0], ["Mo", "2c", "1/3", "2/3", 0.25], ["Zn", "6g", 0.5, 0, 0], ["Zn", "6h", 0.8336, 0.6672, 0.25]], "relaxed_in": "r²SCAN", "starting_structure": "a calculated one from the Alexandria database"}, "values": {"mean_charges_e": {"Mo": 0.23, "Zn": -0.08}, "mean_basin_volumes_Å3": {"Mo": 16.4, "Zn": 13.2}}, "ground_state": {"method": "r²SCAN", "program": "our DFT code", "energy_above_hull_meV_per_atom": 60, "magnetic_order": "none"}, "notes_on_the_results": {"notes": ["The remaining notes are on the crystal's structure and ground state.", "The crystal lies 60 meV per atom above another structure of this formula, one from OQMD in space group Pm-3m."]}, "run_times": {"this_property": ["Our DFT code, r²SCAN single point with Bader charges (16 atoms, 486 k-points): 83 s on 4 vCPUs (Intel Xeon)."]}}